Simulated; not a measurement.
{"formula": "Ti2FeNiIr2Ga2", "space_group": "P-4m2", "property": "magnetocrystalline anisotropy and orbital moments", "method": {"name": "r²SCAN with spin–orbit coupling, in the projected form, by second variation, summed by tetrahedra", "program": "dft", "known_error": "On 20 ferromagnetic metals in our tests, given their measured structures and orders, it had the measured easy direction for 16 and the anisotropy constant within a factor of two for 10, but another order can reverse its sign. r²SCAN has no unique form for spins that can tilt. On 60 random magnets with small cells, in the DFT code but with smearing, older PAW data and coarser k-meshes, the spin–orbit part in its multicollinear form, which we trust less, differed from the projected form's by a median of 21%, and had the other sign for 6. In the projected form, second variation came within 10% of self-consistent runs for 56 of the 58 of those that had both."}, "notes": ["With so heavy an element, second variation can be a third off a self-consistent result.", "The anisotropy is for 0 K, and includes the dipolar energy. We haven't tested the orbital moments against measurements.", "An element's sites are numbered as they come in the structure.", "The remaining notes are on the crystal's structure and ground state.", "r²SCAN puts the magnetic metals Cr, Fe and Co too low in energy beside many of their compounds, so one that has been made can seem unstable, most of all where that element is among its competing phases.", "r²SCAN can give a metal moments that are too large, or that the real one lacks, and can choose the wrong order."], "structure": {"cell": {"a": 4.278, "c": 5.915}, "sites": [["Ti", "2g", 0, 0.5, 0.2466], ["Fe", "1a", 0, 0, 0], ["Ni", "1c", 0.5, 0.5, 0.5], ["Ir", "1b", 0.5, 0.5, 0], ["Ir", "1d", 0, 0, 0.5], ["Ga", "2g", 0, 0.5, 0.7501]], "relaxed_in": "r²SCAN", "starting_structure": "a calculated one from the Open Quantum Materials Database"}, "values": {"anisotropy_constant_MJ_per_m3": 1.58, "anisotropy_energy_meV_per_magnetic_atom": 1.1, "easy_axis": "c", "direction_is_clear_of_the_k_point_error": true, "orbital_moments_μB": {"spins along c": {"Ti": 0.001, "Fe": 0.038, "Ni": 0.011, "Ir1": -0.003, "Ir2": 0.011}, "spins along a": {"Ti": 0.002, "Fe": 0.039, "Ni": 0.011, "Ir1": 0.009, "Ir2": 0.006}}}, "ground_state": {"method": "r²SCAN", "program": "dft", "energy_above_hull_meV_per_atom": 31, "magnetic_order": "antiferromagnetic"}, "notes_on_the_results": {"notes": ["In the calculated order, spins are opposed in all of the Fe–Fe pairs at 4.28 Å and in all at 5.91 Å. The real crystal's pattern can be another.", "Spin–orbit coupling is added to the collinear state by second variation. In r²SCAN the spin moments within atomic spheres are Ti 0.03; Fe 1.92 and −2.06; Ni 0.35; Ir1 0.04; Ir2 0.05 μB. Some of those are much larger than the ground state's, so what follows is for another magnetic state than the ground state's values are. The magnetic atoms are taken to be those of Fe.", "The easy axis is c. Spins at right angles to it, along a, cost 1.07 meV per magnetic atom more, so K = 1.58 MJ/m³, to within about 0.07 from the k-points and how they are summed.", "In meV per magnetic atom, the energy along a less that along c is made of +1.05 from spin–orbit coupling in second variation with smearing, +0.02 from removing the smearing and +0.00 from the dipolar fields between the atoms (without a sample's shape). Half the change in each element's spin–orbit energy is Ti −0.02, Fe +0.01, Ni +0.03, Ir +0.99, Ga +0.01. That splits what two elements cause together equally between them, and would add up to the first part if second order were exact.", "Orbital moments are means over a site's atoms, projected on orthogonalised (Löwdin) atomic orbitals, in second variation, and positive where parallel to the atom's spin.", "The dipolar part is summed over the spin density of the run without spin–orbit coupling. It leaves out each atom's field on itself, taking an atom to be all the points that lie nearest to it.", "In its projected form, r²SCAN sees the spin density only along the direction that is being tested, so a tilt of the spins away from that direction has no exchange field.", "The moments in this calculation differ from the ground state's by up to 0.35 μB, so it may be in another electronic state, with another anisotropy.", "The finest k-mesh has 1,728 points. The directions' energies are summed on it by tetrahedra, which have no smearing but converge more slowly with the k-mesh. The density, the spin and orbital moments and the elements' shares have a Gaussian smearing of 0.1 eV. The PAW data and the cutoff, of 627 eV, are the defaults of the DFT code."]}, "run_times": {"this_property": ["r²SCAN single point (16 atoms, 6×6×6 k-mesh, spin-polarised): 97 s on 8 vCPUs (Intel Xeon).", "NumPy and SciPy, dipolar sum over the spin density: 8 s on 8 vCPUs (Intel Xeon).", "r²SCAN single point with force-theorem magnetic anisotropy, continued from the converged state (16 atoms, 6×6×6 k-mesh, 12×12×12 k-mesh for the non-self-consistent bands, spin-polarised): 8.0 min on 8 vCPUs (Intel Xeon).", "Together these used 78 vCPU-minutes."]}}